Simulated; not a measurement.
{"subject": "InGaZnO₄ with Pb on 11.1% of the Zn sites (1.4×10²¹ cm⁻³)", "series": ["Dopants on 11.1% of the Zn sites of InGaZnO₄ (1.4×10²¹ cm⁻³)", "Pb on Zn in InGaZnO₄"], "host": {"name": "InGaZnO₄", "space_group": "R3m", "conventional_vectors_ang": {"a": [-1.655, 2.867, 0.0], "b": [3.311, 0.0, 0.0], "c": [0.0, 0.0, -25.765]}, "about": "Its lattice was relaxed beforehand in our DFT code, with r²SCAN. It's a crystal with its Ga and Zn in separate layers. Real IGZO has those mixed, and in transistors is mostly amorphous.", "conduction_edge_at": "Γ", "valence_edge_at": "0.33 of the way from Γ to Z"}, "cell": {"about": "One neutral dopant in a periodic cell with the undoped lattice, so the dopants form an ordered array, all of them substitutional, with no pairs, clusters or compensating defects. It doesn't show whether so much can be dissolved, or how much of it would be active in a real sample. In particular, one neutral dopant can't form a negative DX centre by taking another's electron.", "formula": "Zn8In9Ga9O36Pb", "nearest_dopants_apart_ang": 9.9, "vectors_ang": [[-4.966, 8.601, 0.0], [9.932, 0.0, 0.0], [4.966, -0.956, -8.588]]}, "structure": {"method": "r²SCAN in VASP 6.6.1 (our patched build), on a k-mesh of 3×3×3, through Γ, with our own optimiser. PBEsol first relaxed 6 starts with no symmetry in a cell of 63 atoms: the dopant on its site, with its neighbours moved out or in, with a bond broken in either of two ways, and shaken. r²SCAN then relaxed the lowest few there, each with the symmetry that it nearly had, and the best once more with no symmetry and a bond stretched. That search was repeated in a cell of 28 atoms, where free electrons cost more, and its best form, if new, was tried too. A form with less symmetry is taken only if it's lower by about 0.03 eV. In r²SCAN, a dopant whose valence differs from the replaced atom's began with a moment, and unless one is given lost it, or was lower without it. A hybrid's own relaxation, which wasn't run, might trap a carrier that this leaves free.", "known_error": "The search can miss a lower form for a dopant with two or more spare electrons. ", "site": "Zn site, beside 4 O", "point_group": "m", "dopant's_move_ang": 0.15, "bonds_ang": ["O 2.260", "O 2.279", "O 2.316", "O 2.316"], "the_replaced_atom's_bonds_ang": ["O 1.969", "O 1.993", "O 1.993", "O 1.993"], "atoms_near_the_dopant_ang": ["Pb 0.000 0.000 0.000", "O 0.000 0.129 -2.256", "O 0.000 2.166 0.707", "O -1.947 -0.981 0.780", "O 1.948 -0.981 0.780", "O 0.000 0.089 2.558", "Zn 1.692 -2.800 0.064", "Zn -1.692 -2.800 0.064", "Ga -1.696 -0.876 2.675", "Ga 1.696 -0.876 2.675", "Ga 0.000 2.040 2.664", "Zn 3.366 0.134 0.045", "Zn -3.366 0.134 0.045", "Zn -1.669 3.005 0.084", "Zn 1.669 3.005 0.084", "In -1.671 -0.837 -3.121", "In 1.671 -0.837 -3.121", "In 0.000 2.076 -3.045", "O 1.656 -2.707 -1.893", "O -1.656 -2.707 -1.893", "O 0.000 -3.680 0.648", "O 3.279 0.116 -1.903", "O -3.279 0.116 -1.903", "O -1.649 2.978 -1.876", "O 1.650 2.978 -1.876", "O 3.310 2.016 0.659", "O -3.310 2.016 0.659"], "notes": ["This cell's shape keeps only a mirror of the crystal's symmetry."]}, "lattice_strain": {"method": "r²SCAN in VASP 6.6.1 (our patched build): the doped cell's stress, less the undoped cell's and corrected for the plane waves' cutoff and the forces left on its atoms, over the host's stiffness. This is the strain that would free the cell, to first order, averaged over the dopant's orientations. It includes the free carriers' own effect. The bands below are at the undoped lattice, and the gap's further change is the undoped host's under this strain, in r²SCAN.", "known_error": "Against measured lattices, for 17 dopants in Si, Ge, diamond, GaAs, GaSb and two oxides, the median error in the strain over the dopants' density was 0.25 Å³, or 9%, with every sign right, which passed our check. In those oxides, Nb's in SrTiO₃ was 1% too large, and Sn's in In₂O₃ 37% too small. It has no layered host.", "mean_linear_strain_percent": 0.672, "by_axis_percent": {"across c": 0.329, "along c": 1.358}, "linear_strain_over_the_dopants'_density_ang3": 4.93, "gap's_further_change_eV": -0.095}, "bands": {"method": "Each method is a self-consistent run in VASP 6.6.1 (our patched build) on the structure above, with a Gaussian smearing of 0.08 eV and no spin–orbit coupling. Our own script unfolds its orbitals by projecting them on the host's Bloch states. A doped cell's band edge is where most of the weight of the host's edge state has gone, so the dopant's own states may lie in the gap beyond it. Where the dopant splits degenerate states, an edge or valley is the mean of those that fold onto one k-point of the cell. Changes are from the same cell with no dopant, and an edge's own shift is against the mean potential at the cores of the host's atoms beyond the dopant's neighbours. A share on an atom is that of the weight within all the atoms' spheres. Carriers count as free where over half of their orbital (or 35%, if that gives a whole number of them) lies on the host's few states nearest the edge, or nearly all on its nearest dozen, and the edge itself holds some. Two filled orbitals that share one such state evenly count as one. The plane waves reach 430 eV, with the PAW files Ga_d_GW, In_d_GW, O_GW, Pb_d_GW and Zn_GW. HSE06 takes Pb_d for the dopant. Levels are from the doped cell's valence edge, and their ranges are over the k-points that were run. The dopant's own are the states with over a quarter of their weight on it, within the energies that were looked at. For these levels, an edge that isn't well defined is taken as the undoped cell's, aligned by the potential at the cores, or, in a cell with no free carriers or partly filled band, as its lowest empty level, if that is higher.", "known_error": "Which of a dopant's carriers are bound, and its own levels, weren't checked against measurements, and one dopant in a cell can't be a mixture of charge states. Mo on 6.25% of In₂O₃'s In sites has no free electrons here in HSE06, though measured Mo-doped films have 2 to 5×10²⁰ cm⁻³. In our tests on F in ZnO and Al in Si, a cutoff of 620 eV with finer grids moved the meta-GGAs' change of gap, Fermi level and mass by at most 1%. For Al in 54 atoms of Si, a finer k-mesh moved HSE06's by 3%, 1% and under 1%. The array's shape matters. For 147 dopants in two shapes of cell, scaled to one concentration, r²SCAN's change of gap differed by a median of 0.012 eV (28% of it), and for one in ten by over 0.04 eV, or more than its own size. ", "HSE06, a screened hybrid": {"k_mesh": "2×2×2, shifted off Γ", "spin": "It was run without spin.", "outcome": "It gives no free carriers.", "undoped_gap_eV": 2.995, "conduction_edge": {"note": "It isn't well defined, since the dopant spreads its weight over levels that lie well apart.", "split_between": [{"shift_eV": -1.599, "weight_percent": 33}, {"shift_eV": 0.5, "weight_percent": 66}]}, "valence_edge": {"shift_eV": -0.078, "weight_kept_percent": 86, "on_the_dopant_percent": 0.3}, "gap_between_the_cell's_filled_and_empty_bands_at_the_k_points_run_eV": 1.742, "conduction_band_at_the_level_that_one_electron_for_each_dopant_would_reach": {"slope_over_the_undoped_band's": 0.91, "with_only_the_seven_nearest_put_down_to_the_array": 0.91, "with_the_array's_own_slowing": 0.81, "weight_kept_percent": 84, "on_the_dopant_percent": 2.5, "mostly_in_its_shell": "s", "on_the_replaced_atom_when_undoped_percent": 0.9}, "impurity_bands_in_the_gap": [{"range_at_its_few_k_points_eV": [1.47, 1.83], "on_the_dopant_percent": 27, "on_its_neighbours_percent": 55, "can_hold_electrons": 2}], "dopant's_own_levels": [{"shell": "s", "range_at_its_few_k_points_eV": [1.72, 1.83], "on_the_dopant_percent": 27}], "energies_looked_at_eV": [-1.1, 7.1], "notes": ["Its k-mesh is too coarse to give a wide band's mean level or filling, and may part one such band into several entries."]}, "r²SCAN, a meta-GGA": {"k_mesh": "5×5×5, through Γ", "spin": "It was run without spin.", "outcome": "It gives no free carriers.", "undoped_gap_eV": 1.749, "conduction_edge": {"note": "It isn't well defined, since the dopant spreads its weight over levels that lie well apart.", "split_between": [{"shift_eV": -0.956, "weight_percent": 45}, {"shift_eV": 0.588, "weight_percent": 53}]}, "valence_edge": {"shift_eV": -0.087, "weight_kept_percent": 88, "on_the_dopant_percent": 0.3}, "gap_between_the_cell's_filled_and_empty_bands_at_the_k_points_run_eV": 1.078, "conduction_band_at_the_level_that_one_electron_for_each_dopant_would_reach": {"slope_over_the_undoped_band's": 0.91, "with_only_the_seven_nearest_put_down_to_the_array": 0.91, "with_the_array's_own_slowing": 0.81, "weight_kept_percent": 82, "on_the_dopant_percent": 3.0, "mostly_in_its_shell": "s", "on_the_replaced_atom_when_undoped_percent": 0.8}, "impurity_bands_in_the_gap": [{"mean_eV": 1.26, "range_eV": [0.88, 1.35], "filled_percent": 100, "on_the_dopant_percent": 27, "on_its_neighbours_percent": 52, "can_hold_electrons": 2}], "energies_looked_at_eV": [-1.2, 5.9]}, "TASK, a meta-GGA made for band gaps": {"k_mesh": "5×5×5, through Γ", "spin": "It was run without spin.", "outcome": "It gives no free carriers.", "undoped_gap_eV": 2.672, "conduction_edge": {"note": "It isn't well defined, since the dopant spreads its weight over levels that lie well apart.", "split_between": [{"shift_eV": -1.677, "weight_percent": 27}, {"shift_eV": 0.406, "weight_percent": 72}]}, "valence_edge": {"shift_eV": -0.081, "weight_kept_percent": 88, "on_the_dopant_percent": 0.3}, "gap_between_the_cell's_filled_and_empty_bands_at_the_k_points_run_eV": 1.786, "conduction_band_at_the_level_that_one_electron_for_each_dopant_would_reach": {"slope_over_the_undoped_band's": 0.93, "with_only_the_seven_nearest_put_down_to_the_array": 0.92, "with_the_array's_own_slowing": 0.84, "weight_kept_percent": 86, "on_the_dopant_percent": 2.3, "mostly_in_its_shell": "s", "on_the_replaced_atom_when_undoped_percent": 0.8}, "impurity_bands_in_the_gap": [{"mean_eV": 1.31, "range_eV": [1.08, 1.37], "filled_percent": 100, "on_the_dopant_percent": 29, "on_its_neighbours_percent": 54, "can_hold_electrons": 2}], "dopant's_own_levels": [{"shell": "s", "lies": "in the gap", "mean_eV": 1.31, "range_eV": [1.08, 1.37], "filled_percent": 100, "on_the_dopant_percent": 29}], "energies_looked_at_eV": [-1.2, 6.7]}, "LAK, a meta-GGA made for gaps and bonding": {"k_mesh": "5×5×5, through Γ", "spin": "It was run without spin.", "outcome": "It gives no free carriers.", "undoped_gap_eV": 1.981, "conduction_edge": {"note": "It isn't well defined, since the dopant spreads its weight over levels that lie well apart.", "split_between": [{"shift_eV": -1.121, "weight_percent": 39}, {"shift_eV": 0.541, "weight_percent": 59}]}, "valence_edge": {"shift_eV": -0.085, "weight_kept_percent": 88, "on_the_dopant_percent": 0.4}, "gap_between_the_cell's_filled_and_empty_bands_at_the_k_points_run_eV": 1.255, "conduction_band_at_the_level_that_one_electron_for_each_dopant_would_reach": {"slope_over_the_undoped_band's": 0.91, "with_only_the_seven_nearest_put_down_to_the_array": 0.91, "with_the_array's_own_slowing": 0.81, "weight_kept_percent": 83, "on_the_dopant_percent": 2.9, "mostly_in_its_shell": "s", "on_the_replaced_atom_when_undoped_percent": 0.9}, "impurity_bands_in_the_gap": [{"mean_eV": 1.27, "range_eV": [0.95, 1.35], "filled_percent": 100, "on_the_dopant_percent": 28, "on_its_neighbours_percent": 53, "can_hold_electrons": 2}], "dopant's_own_levels": [{"shell": "s", "lies": "in the gap", "mean_eV": 1.28, "range_eV": [1.09, 1.35], "filled_percent": 100, "on_the_dopant_percent": 28}], "energies_looked_at_eV": [-1.2, 6.1]}, "agreement": "The methods agree on the number of free carriers."}, "run_times": ["PBEsol relaxation of a doped cell in VASP, 12 runs (28 to 63 atoms): 52 to 563 s each on 8 vCPUs (AMD EPYC, Intel Xeon).", "r²SCAN relaxation of a doped cell in VASP, 4 runs (28 to 63 atoms): 1,830 to 5,725 s each on 32 vCPUs (AMD EPYC, Intel Xeon).", "r²SCAN relaxation of a doped cell in VASP, 4 runs (28 atoms): 813 to 2,256 s each on 16 vCPUs (AMD EPYC, Intel Xeon).", "r²SCAN relaxation of a doped cell in VASP (28 atoms): 1,162 s on 8 vCPUs (AMD EPYC).", "r²SCAN bands of the doped cell in VASP (63 atoms): 2,835 s on 32 vCPUs (AMD EPYC).", "r²SCAN stress of the doped cell in VASP (63 atoms): 6,703 s on 32 vCPUs (Intel Xeon).", "r²SCAN stress of the undoped cell in VASP (63 atoms): 3,792 s on 32 vCPUs (AMD EPYC).", "r²SCAN bands of the undoped cell in VASP (63 atoms): 2,263 s on 32 vCPUs (AMD EPYC).", "TASK bands of the doped cell in VASP (63 atoms): 4,379 s on 32 vCPUs (Intel Xeon).", "TASK bands of the undoped cell in VASP (63 atoms): 4,301 s on 32 vCPUs (AMD EPYC).", "LAK bands of the doped cell in VASP (63 atoms): 2,142 s on 32 vCPUs (AMD EPYC).", "LAK bands of the undoped cell in VASP (63 atoms): 1,437 s on 32 vCPUs (Intel Xeon).", "HSE06 bands of the doped cell in VASP (63 atoms): 8,235 s on 32 vCPUs (AMD EPYC).", "HSE06 bands of the undoped cell in VASP (63 atoms): 5,249 s on 32 vCPUs (AMD EPYC)."]}